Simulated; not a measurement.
{"formula": "Mg4AgAu2", "space_group": "R-3m", "property": "orbital make-up of the electronic states", "method": {"name": "r²SCAN, with Löwdin's projections of the states", "program": "our DFT code", "known_error": "In our tests on 61 crystals, our DFT code and VASP agreed within 0.05 eV on a centre and 1 point on a share nine times in ten, but another choice of orbitals often changes a share by 10 to 60% of itself, and typically moves a centre by 0.1 eV, or by 0.3 for an early metal's d and 0.7 for a metal's p."}, "notes": ["Our DFT code projects the states on free atoms' orbitals, made orthogonal by Löwdin's method, and our own script averages over energy, so counts and shares are approximate.", "A shell's centre is the mean energy of the middle 80% of its filled states, over all its element's atoms, and its marks are the means around their 10% and 90% points. Its count includes its share of the bonds, so a formally empty shell has one too.", "Energies are from the Fermi level, and states are counted down to −12 eV. A shell may have gaps between its marks, so its centre is a mean and needn't be a level. Weight in a distant band can pull a mark far out, and the centre too.", "Densities of states are of both spins, and are converged to about 5%, except beside narrow peaks and in dips. Those at the Fermi level are averaged over about 0.1 eV, so beside a steep edge they take in its tail.", "These states are calculated without spin–orbit coupling, which would split Au 5d."], "caution": "Some of these results are doubtful; see the notes after them.", "structure": {"cell": {"a": 4.605, "c": 21.975}, "sites": [["Mg", "6c", 0, 0, 0.1287], ["Mg", "6c", 0, 0, 0.3814], ["Ag", "3a", 0, 0, 0], ["Au", "6c", 0, 0, 0.2527]], "relaxed_in": "r²SCAN", "starting_structure": "a calculated one from the Alexandria database"}, "values": {"filled_shells": {"Ag 4d": {"electrons_per_atom": 9.9, "centre_eV": -5.42, "lower_mark_eV": -6.2, "upper_mark_eV": -4.4}, "Au 5d": {"electrons_per_atom": 9.8, "centre_eV": -5.19, "lower_mark_eV": -6.0, "upper_mark_eV": -4.5}}, "states_at_the_fermi_level_per_eV_per_atom": 0.28, "mean_states_per_eV_per_atom_in_ranges_from_the_fermi_level": {"−1.5 to 0 eV": 0.3, "−0.3 to 0 eV": 0.28, "0 to 0.3 eV": 0.29, "0 to 1.5 eV": 0.29}, "shares_at_the_fermi_level_percent": {"Au 5d": 3, "Ag 4d": 1, "the rest": 95}, "states_at_the_fermi_level_per_eV_per_atom_of_its_element": {"Ag 4d": 0.029, "Au 5d": 0.032}}, "ground_state": {"method": "r²SCAN", "program": "our DFT code", "energy_above_hull_meV_per_atom": 0, "magnetic_order": "none"}, "notes_on_the_results": {"notes": ["Within 1.5 eV of the Fermi level the density of states, per eV and atom and averaged over about 0.1 eV, is highest (0.35) at −0.50 eV. Within 1.5 eV of the Fermi level it is lowest (0.26) at the lower end of that range.", "The rest of the states lies in shells that aren't named, such as most elements' outer s, or in no orbital, as between the atoms. At the Fermi level it is so large that the named shells are a poor description. Most metals' empty p shells aren't projected on, so their neighbours' counts and shares take in part of that weight."]}, "run_times": {"this_property": ["Our DFT code, r²SCAN single point with density of states (7 atoms, 9×9×9 k-mesh, 17×17×17 k-mesh for the density of states): 20 s on 16 vCPUs (AMD EPYC)."]}}